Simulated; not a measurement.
{"material": "amorphous Dy₀.₈Zn₀.₂O₁.₄ on InP", "family": "amorphous insulators on silicon, germanium and other cubic channels", "design": {"channel": "InP", "host": "Dy", "guest": "Zn", "share": 0.2, "nitrogen": 0}, "what": "one periodic stack of amorphous Dy₀.₈Zn₀.₂O₁.₄ and InP(001), with two interfaces", "formula": "Dy48In48Zn12O96P40", "method": "A stack is periodic, with two abrupt interfaces on InP(001), and has no native oxide, interlayer, hydrogen or fixed charge. Both of the channel's faces end in In. The insulator has just enough extra anions to take the electrons of the faces' cut bonds. The insulator was melted and quenched between the faces by the learned potential PET-MAD, with every mass set to 25 u, under restraints that keep the channel whole, its back bonds free of anions, the anions apart and the film unpolarised. Then r²SCAN relaxed it for up to about eight steps at one k-point, with the channel's inner planes held, and lined up the two sides by the potentials at their atoms. The insulator's edges are medians over 6 cells of the glass alone, which PET-MAD quenched and r²SCAN relaxed. They are from PBE0 with 1/ε∞ of exact exchange, in one snapshot of PET-MAD's zero-point and 300 K vibrations. The channel's edges are HSE06's at r²SCAN's lattice, with the valence edge raised as spin–orbit coupling raises r²SCAN's. The code is our DFT code, but for the channel's lattice and spin–orbit shift and the glass's ε∞, which are VASP's.", "check_against_measurements": {"summary": "This method failed its check, against internal photoemission from one group on 12 channels and photoemission from seven groups on silicon. Between channels, a change in the insulator's conduction edge over the channel's valence edge was 0.68 eV off (root mean square), where 0.5 was allowed and predicting no change gives 0.70. A change of insulator was 0.69 eV off for electrons, against 0.64, and 0.87 for holes, against 0.92. Without silica, both were about twice as far off as predicting no change. Against internal photoemission, the conduction edges of insulators other than silica lay 0.5 eV too low on silicon, on average, and 0.5 eV too high on germanium. Barriers for holes were 0.7 eV too high on average, and Al₂O₃'s and HfO₂'s on silicon 0.9 to 2.3 eV too high. Nine of the alloy channels weren't compared, SiGe among them. The channel's gap, which the barrier for electrons subtracts, is unchecked, as are the density, the permittivity and the bonds.", "properties": {}}, "known_limit": "Where our DFT code holds a lanthanide's 4f shell in the core, it uses pslibrary's PAW files with an added f projector. That projector was set by agreement with VASP, so a repeat in VASP isn't wholly independent.", "caveats": ["The potential feels no long-range field, and it sets where the ions near the interface end up, and so the interface's dipole. Melting eight pairs again in r²SCAN moved their mean barriers by up to 0.7 eV, and the standard errors leave that out.", "A stack has a gap if r²SCAN gives it over 0.3 eV at its one k-point. The others are averaged in, and the mean is unsound if they are the majority.", "The learned potential treated Dy as Y. DFT has Dy with its 4f shell in the core, so the edges leave out any 4f levels.", "By our own rule, a cell is partly crystallised if its cations' strongest Bragg peak is over half a perfect crystal's. Glassy ones have 0.15 to 0.4 of it, and some lie between.", "The hybrid's gaps of these glasses can miss those of real films by about 2 eV either way. Silica's is 9.9 eV against a measured 8.9 (Afanas'ev and Stesmans, 2000)."], "this_stack": {"electron_barrier_ev": 1.734, "hole_barrier_ev": 2.025, "r2scan_gap_at_one_k_point_ev": 1.451}, "mean_of_all_stacks": {"electron_barrier_ev": 1.962, "hole_barrier_ev": 1.799, "percent_with_a_gap": 100.0}, "partly_crystallised": false, "strongest_bragg_peak_of_the_cations": 0.278, "mean_atom_of_the_channel_faces": {"bonds_to_insulator_anions": 2.438, "bonds_to_insulator_cations": 0.062, "bonds_along_the_face": 0.0, "share_with_under_four_bonds": 0.0}, "largest_force_left_ev_angstrom": 0.763, "quench_ps": 13.8, "structure_from_learned_potential": {"lattice_angstrom": [[11.81, 0.0, 0.0], [0.0, 11.81, 0.0], [0.0, 0.0, 33.679]], "sites_fractional": [["In", 0.0506, 0.9687, 0.4467], ["In", 0.2605, 0.2554, 0.435], ["In", 0.9996, 0.5155, 0.4437], ["In", 0.2557, 0.7508, 0.4416], ["In", 0.4999, 0.0016, 0.425], ["In", 0.7812, 0.276, 0.4396], ["In", 0.5441, 0.5334, 0.46], ["In", 0.7824, 0.7901, 0.4434], ["P", 0.1283, 0.3866, 0.3975], ["P", 0.377, 0.1363, 0.3885], ["P", 0.1405, 0.8664, 0.3899], ["P", 0.3934, 0.6212, 0.4016], ["P", 0.6319, 0.3916, 0.4027], ["P", 0.893, 0.1179, 0.403], ["P", 0.6424, 0.8788, 0.3927], ["P", 0.8783, 0.6367, 0.3961], ["In", 0.0032, 0.2519, 0.3541], ["In", 0.2517, 0.0023, 0.3482], ["In", 0.0012, 0.7501, 0.3499], ["In", 0.2606, 0.5084, 0.3538], ["In", 0.5138, 0.2666, 0.3513], ["In", 0.7646, 0.0125, 0.3517], ["In", 0.5017, 0.7478, 0.3528], ["In", 0.7545, 0.5083, 0.3527], ["P", 0.125, 0.125, 0.3068], ["P", 0.375, 0.375, 0.3068], ["P", 0.125, 0.625, 0.3068], ["P", 0.375, 0.875, 0.3068], ["P", 0.625, 0.125, 0.3068], ["P", 0.875, 0.375, 0.3068], ["P", 0.625, 0.625, 0.3068], ["P", 0.875, 0.875, 0.3068], ["In", 0.0, 0.0, 0.263], ["In", 0.25, 0.25, 0.263], ["In", 0.0, 0.5, 0.263], ["In", 0.25, 0.75, 0.263], ["In", 0.5, 0.0, 0.263], ["In", 0.75, 0.25, 0.263], ["In", 0.5, 0.5, 0.263], ["In", 0.75, 0.75, 0.263], ["P", 0.125, 0.375, 0.2192], ["P", 0.375, 0.125, 0.2192], ["P", 0.125, 0.875, 0.2192], ["P", 0.375, 0.625, 0.2192], ["P", 0.625, 0.375, 0.2192], ["P", 0.875, 0.125, 0.2192], ["P", 0.625, 0.875, 0.2192], ["P", 0.875, 0.625, 0.2192], ["In", 0.0, 0.25, 0.1753], ["In", 0.25, 0.0, 0.1753], ["In", 0.0, 0.75, 0.1753], ["In", 0.25, 0.5, 0.1753], ["In", 0.5, 0.25, 0.1753], ["In", 0.75, 0.0, 0.1753], ["In", 0.5, 0.75, 0.1753], ["In", 0.75, 0.5, 0.1753], ["P", 0.125, 0.125, 0.1315], ["P", 0.375, 0.375, 0.1315], ["P", 0.125, 0.625, 0.1315], ["P", 0.375, 0.875, 0.1315], ["P", 0.625, 0.125, 0.1315], ["P", 0.875, 0.375, 0.1315], ["P", 0.625, 0.625, 0.1315], ["P", 0.875, 0.875, 0.1315], ["In", 0.9933, 0.0034, 0.0858], ["In", 0.2416, 0.2579, 0.0874], ["In", 0.9993, 0.4974, 0.0855], ["In", 0.2473, 0.7515, 0.0871], ["In", 0.4942, 0.0075, 0.0907], ["In", 0.7532, 0.2515, 0.0849], ["In", 0.4988, 0.5061, 0.0868], ["In", 0.7554, 0.7482, 0.0882], ["P", 0.1152, 0.3688, 0.0378], ["P", 0.3769, 0.1366, 0.0464], ["P", 0.1181, 0.8729, 0.0417], ["P", 0.3824, 0.64, 0.0434], ["P", 0.6331, 0.3919, 0.0416], ["P", 0.8676, 0.1205, 0.039], ["P", 0.6304, 0.8887, 0.052], ["P", 0.88, 0.6298, 0.0394], ["In", 0.007, 0.2145, 0.9913], ["In", 0.2517, 0.0081, 0.0072], ["In", 0.0234, 0.7282, 0.9934], ["In", 0.2594, 0.5021, 0.0058], ["In", 0.4982, 0.2669, 0.0038], ["In", 0.7073, 0.0053, 0.9952], ["In", 0.5074, 0.7926, 0.0028], ["In", 0.7257, 0.5433, 0.9961], ["O", 0.7706, 0.3187, 0.8815], ["Zn", 0.9771, 0.0912, 0.8176], ["O", 0.7036, 0.2636, 0.746], ["Dy", 0.0459, 0.6427, 0.6891], ["Zn", 0.7105, 0.4681, 0.8899], ["O", 0.3687, 0.8994, 0.9781], ["O", 0.4209, 0.6163, 0.5009], ["Dy", 0.7464, 0.1807, 0.9255], ["Dy", 0.013, 0.4331, 0.578], ["O", 0.1183, 0.5749, 0.5507], ["O", 0.5227, 0.7597, 0.8057], ["Dy", 0.6339, 0.1224, 0.6108], ["Dy", 0.2741, 0.7652, 0.9406], ["O", 0.3809, 0.7091, 0.6002], ["Dy", 0.4717, 0.4981, 0.8262], ["O", 0.0586, 0.2516, 0.6157], ["O", 0.4997, 0.0867, 0.48], ["O", 0.8748, 0.4485, 0.7673], ["O", 0.8208, 0.4922, 0.5783], ["O", 0.9311, 0.351, 0.4623], ["O", 0.0189, 0.6801, 0.84], ["O", 0.6792, 0.8904, 0.7349], ["Dy", 0.7662, 0.61, 0.5257], ["Dy", 0.6075, 0.8984, 0.673], ["O", 0.7468, 0.0802, 0.5561], ["O", 0.425, 0.8409, 0.6658], ["O", 0.3556, 0.1348, 0.8076], ["Dy", 0.1968, 0.6686, 0.6009], ["Dy", 0.4916, 0.5973, 0.5618], ["Dy", 0.4247, 0.9048, 0.6012], ["O", 0.2501, 0.9997, 0.609], ["Zn", 0.6713, 0.0732, 0.5012], ["O", 0.6237, 0.7256, 0.5501], ["O", 0.2404, 0.8679, 0.8141], ["O", 0.9055, 0.6829, 0.644], ["Dy", 0.2202, 0.1956, 0.5791], ["O", 0.662, 0.6727, 0.4696], ["O", 0.5692, 0.3111, 0.819], ["O", 0.6345, 0.704, 0.6797], ["Zn", 0.7357, 0.4598, 0.7353], ["O", 0.4316, 0.639, 0.7293], ["O", 0.0783, 0.0926, 0.549], ["O", 0.0342, 0.012, 0.8621], ["O", 0.8169, 0.0164, 0.9457], ["O", 0.1541, 0.3432, 0.7194], ["Dy", 0.038, 0.2387, 0.499], ["O", 0.9151, 0.283, 0.5449], ["O", 0.5634, 0.2668, 0.5715], ["Dy", 0.2585, 0.2926, 0.8203], ["O", 0.181, 0.5963, 0.7332], ["Dy", 0.2497, 0.0238, 0.7717], ["Zn", 0.2493, 0.4308, 0.6274], ["O", 0.2563, 0.0969, 0.7037], ["O", 0.5726, 0.5389, 0.6183], ["Dy", 0.1566, 0.0822, 0.9085], ["Dy", 0.2889, 0.7171, 0.761], ["O", 0.9416, 0.2184, 0.7101], ["Dy", 0.3117, 0.3105, 0.9186], ["Dy", 0.0356, 0.7298, 0.5117], ["O", 0.0467, 0.4931, 0.8967], ["Dy", 0.6043, 0.6941, 0.7522], ["O", 0.3462, 0.1516, 0.537], ["O", 0.2529, 0.8769, 0.7335], ["O", 0.1441, 0.1117, 0.9728], ["Zn", 0.8411, 0.8351, 0.75], ["Dy", 0.7675, 0.268, 0.6788], ["O", 0.332, 0.4147, 0.8665], ["O", 0.6595, 0.0413, 0.8067], ["O", 0.6873, 0.2358, 0.4926], ["O", 0.4409, 0.7636, 0.913], ["O", 0.0944, 0.8022, 0.5725], ["O", 0.7884, 0.2378, 0.6152], ["Dy", 0.0137, 0.3238, 0.7641], ["Zn", 0.5401, 0.3176, 0.7622], ["O", 0.2255, 0.9145, 0.9058], ["O", 0.1718, 0.6388, 0.9764], ["Dy", 0.5256, 0.1271, 0.8381], ["O", 0.3521, 0.353, 0.4776], ["O", 0.3681, 0.375, 0.9764], ["Dy", 0.6594, 0.865, 0.8302], ["O", 0.3513, 0.1363, 0.9152], ["Zn", 0.8892, 0.9971, 0.6608], ["Dy", 0.4566, 0.6558, 0.6631], ["Dy", 0.7502, 0.5854, 0.6388], ["O", 0.2202, 0.7032, 0.8837], ["O", 0.9102, 0.2424, 0.8173], ["O", 0.3564, 0.4081, 0.7858], ["Dy", 0.3152, 0.999, 0.4988], ["Dy", 0.4807, 0.2512, 0.5105], ["Dy", 0.1787, 0.5492, 0.852], ["O", 0.8694, 0.7503, 0.5522], ["O", 0.9296, 0.8537, 0.4704], ["O", 0.4974, 0.939, 0.8599], ["Dy", 0.478, 0.9889, 0.923], ["O", 0.6065, 0.8878, 0.9575], ["O", 0.6298, 0.5116, 0.7736], ["O", 0.112, 0.5137, 0.6309], ["Dy", 0.1135, 0.2124, 0.6772], ["Zn", 0.8374, 0.8758, 0.9224], ["Dy", 0.735, 0.3318, 0.5511], ["Dy", 0.3084, 0.4503, 0.7251], ["Dy", 0.7572, 0.3545, 0.8146], ["Dy", 0.744, 0.8868, 0.559], ["O", 0.146, 0.3409, 0.5364], ["Dy", 0.7341, 0.0694, 0.7504], ["O", 0.3964, 0.8772, 0.4544], ["O", 0.4178, 0.8948, 0.5374], ["O", 0.3042, 0.2713, 0.6347], ["O", 0.1609, 0.2533, 0.8825], ["O", 0.7733, 0.5571, 0.9356], ["O", 0.491, 0.0466, 0.6457], ["Dy", 0.9835, 0.331, 0.8773], ["O", 0.7608, 0.7437, 0.792], ["O", 0.5765, 0.5509, 0.8785], ["Zn", 0.999, 0.0675, 0.7334], ["O", 0.1526, 0.7566, 0.6566], ["O", 0.5834, 0.2589, 0.6558], ["O", 0.6804, 0.9111, 0.4958], ["O", 0.3668, 0.4897, 0.6618], ["O", 0.9014, 0.9505, 0.6062], ["Dy", 0.4844, 0.3783, 0.6211], ["O", 0.6205, 0.4718, 0.5196], ["O", 0.1608, 0.1221, 0.4654], ["O", 0.944, 0.2415, 0.9347], ["O", 0.3524, 0.4612, 0.5736], ["O", 0.6224, 0.1607, 0.9772], ["Dy", 0.9204, 0.1372, 0.585], ["O", 0.0411, 0.0161, 0.6807], ["O", 0.9201, 0.5916, 0.4923], ["Zn", 0.9485, 0.7853, 0.6034], ["O", 0.7507, 0.7899, 0.8849], ["O", 0.8316, 0.5148, 0.8475], ["Dy", 0.4095, 0.1775, 0.6798], ["Dy", 0.255, 0.4916, 0.5128], ["O", 0.6251, 0.9173, 0.6074], ["Dy", 0.9172, 0.6208, 0.8959], ["O", 0.9664, 0.7723, 0.9354], ["O", 0.5997, 0.1173, 0.896], ["O", 0.3305, 0.6274, 0.8189], ["O", 0.7445, 0.0582, 0.6778], ["Zn", 0.1254, 0.955, 0.574], ["Dy", 0.8977, 0.62, 0.7947], ["Dy", 0.1093, 0.8403, 0.8587], ["O", 0.8947, 0.9926, 0.7688], ["O", 0.7745, 0.4543, 0.6818], ["O", 0.5941, 0.6492, 0.9808], ["O", 0.104, 0.3992, 0.8162], ["Dy", 0.6134, 0.6955, 0.9189], ["O", 0.9429, 0.7147, 0.7376], ["O", 0.1551, 0.615, 0.4696], ["Dy", 0.5278, 0.7989, 0.4962], ["Dy", 0.223, 0.9221, 0.6738], ["Dy", 0.3812, 0.79, 0.8504], ["O", 0.0982, 0.1335, 0.7767], ["O", 0.1692, 0.87, 0.4867], ["O", 0.4395, 0.3084, 0.7208]]}, "structure_after_r2scan": {"lattice_angstrom": [[11.81, 0.0, 0.0], [0.0, 11.81, 0.0], [0.0, 0.0, 33.679]], "sites_fractional": [["In", 0.0469, 0.9548, 0.4482], ["In", 0.2487, 0.2412, 0.4333], ["In", 0.9945, 0.5042, 0.4463], ["In", 0.2497, 0.7413, 0.4407], ["In", 0.4922, 0.9952, 0.4267], ["In", 0.7726, 0.263, 0.4405], ["In", 0.5415, 0.5229, 0.458], ["In", 0.7701, 0.7924, 0.4453], ["P", 0.1225, 0.3814, 0.3972], ["P", 0.3744, 0.1299, 0.388], ["P", 0.1372, 0.8609, 0.3898], ["P", 0.3912, 0.6153, 0.401], ["P", 0.63, 0.3845, 0.4024], ["P", 0.8884, 0.1093, 0.4033], ["P", 0.6365, 0.8769, 0.3927], ["P", 0.874, 0.6323, 0.3998], ["In", 0.9981, 0.2468, 0.3548], ["In", 0.2478, 0.9979, 0.3483], ["In", 0.9956, 0.744, 0.3512], ["In", 0.2569, 0.5036, 0.354], ["In", 0.5106, 0.2625, 0.3516], ["In", 0.7607, 0.0086, 0.3518], ["In", 0.4983, 0.7447, 0.3529], ["In", 0.7537, 0.5062, 0.3539], ["P", 0.125, 0.125, 0.3068], ["P", 0.375, 0.375, 0.3068], ["P", 0.125, 0.625, 0.3068], ["P", 0.375, 0.875, 0.3068], ["P", 0.625, 0.125, 0.3068], ["P", 0.875, 0.375, 0.3068], ["P", 0.625, 0.625, 0.3068], ["P", 0.875, 0.875, 0.3068], ["In", 0.0, 0.0, 0.263], ["In", 0.25, 0.25, 0.263], ["In", 0.0, 0.5, 0.263], ["In", 0.25, 0.75, 0.263], ["In", 0.5, 0.0, 0.263], ["In", 0.75, 0.25, 0.263], ["In", 0.5, 0.5, 0.263], ["In", 0.75, 0.75, 0.263], ["P", 0.125, 0.375, 0.2192], ["P", 0.375, 0.125, 0.2192], ["P", 0.125, 0.875, 0.2192], ["P", 0.375, 0.625, 0.2192], ["P", 0.625, 0.375, 0.2192], ["P", 0.875, 0.125, 0.2192], ["P", 0.625, 0.875, 0.2192], ["P", 0.875, 0.625, 0.2192], ["In", 0.0, 0.25, 0.1753], ["In", 0.25, 0.0, 0.1753], ["In", 0.0, 0.75, 0.1753], ["In", 0.25, 0.5, 0.1753], ["In", 0.5, 0.25, 0.1753], ["In", 0.75, 0.0, 0.1753], ["In", 0.5, 0.75, 0.1753], ["In", 0.75, 0.5, 0.1753], ["P", 0.125, 0.125, 0.1315], ["P", 0.375, 0.375, 0.1315], ["P", 0.125, 0.625, 0.1315], ["P", 0.375, 0.875, 0.1315], ["P", 0.625, 0.125, 0.1315], ["P", 0.875, 0.375, 0.1315], ["P", 0.625, 0.625, 0.1315], ["P", 0.875, 0.875, 0.1315], ["In", 0.9962, 0.0012, 0.0849], ["In", 0.2443, 0.2547, 0.0867], ["In", 0.9985, 0.498, 0.0852], ["In", 0.2466, 0.7513, 0.0852], ["In", 0.4954, 0.0057, 0.0902], ["In", 0.7543, 0.2492, 0.0848], ["In", 0.4992, 0.504, 0.086], ["In", 0.7556, 0.747, 0.0879], ["P", 0.1173, 0.3693, 0.0373], ["P", 0.3776, 0.1319, 0.0447], ["P", 0.1182, 0.8734, 0.0373], ["P", 0.3813, 0.6359, 0.0412], ["P", 0.6291, 0.3825, 0.0401], ["P", 0.8707, 0.1199, 0.0373], ["P", 0.6297, 0.8855, 0.0508], ["P", 0.8761, 0.6262, 0.0384], ["In", 0.015, 0.2194, 0.9911], ["In", 0.2552, 0.0085, 0.0016], ["In", 0.0164, 0.723, 0.9905], ["In", 0.2634, 0.4938, 0.0021], ["In", 0.4985, 0.2564, 0.9996], ["In", 0.717, 0.9967, 0.9946], ["In", 0.5107, 0.7861, 0.0004], ["In", 0.7202, 0.5354, 0.9958], ["O", 0.765, 0.2977, 0.8799], ["Zn", 0.9502, 0.0713, 0.8155], ["O", 0.689, 0.2503, 0.7444], ["Dy", 0.0256, 0.6232, 0.6902], ["Zn", 0.6988, 0.4444, 0.8895], ["O", 0.374, 0.8989, 0.9739], ["O", 0.4171, 0.6052, 0.4989], ["Dy", 0.746, 0.1559, 0.9224], ["Dy", 0.9933, 0.4458, 0.5647], ["O", 0.1298, 0.5696, 0.5485], ["O", 0.5002, 0.7476, 0.8007], ["Dy", 0.6187, 0.1029, 0.6111], ["Dy", 0.2628, 0.7637, 0.9413], ["O", 0.3708, 0.6851, 0.5985], ["Dy", 0.4422, 0.4558, 0.832], ["O", 0.0467, 0.1956, 0.6193], ["O", 0.488, 0.0767, 0.4825], ["O", 0.864, 0.4327, 0.7661], ["O", 0.7998, 0.4819, 0.5774], ["O", 0.9254, 0.3362, 0.4607], ["O", 0.007, 0.6574, 0.8412], ["O", 0.6666, 0.8733, 0.734], ["Dy", 0.7581, 0.5958, 0.5245], ["Dy", 0.59, 0.8774, 0.6733], ["O", 0.7303, 0.0605, 0.556], ["O", 0.4078, 0.8148, 0.6652], ["O", 0.3397, 0.1123, 0.8067], ["Dy", 0.1881, 0.6457, 0.6036], ["Dy", 0.4877, 0.5753, 0.5601], ["Dy", 0.4117, 0.8825, 0.6014], ["O", 0.2417, 0.9728, 0.6108], ["Zn", 0.6544, 0.0607, 0.5026], ["O", 0.6175, 0.7088, 0.55], ["O", 0.2227, 0.8487, 0.8169], ["O", 0.8882, 0.6679, 0.6443], ["Dy", 0.1995, 0.1902, 0.578], ["O", 0.6587, 0.6608, 0.4692], ["O", 0.5518, 0.2925, 0.8192], ["O", 0.6156, 0.6804, 0.6805], ["Zn", 0.727, 0.435, 0.7329], ["O", 0.4106, 0.6054, 0.7287], ["O", 0.0669, 0.0758, 0.5473], ["O", 0.9948, 0.9837, 0.8592], ["O", 0.8331, 0.9981, 0.9453], ["O", 0.1367, 0.3314, 0.7104], ["Dy", 0.0265, 0.2227, 0.4982], ["O", 0.9041, 0.2713, 0.5449], ["O", 0.5518, 0.2472, 0.5722], ["Dy", 0.2323, 0.2594, 0.8225], ["O", 0.1598, 0.5751, 0.736], ["Dy", 0.2348, 0.0002, 0.7731], ["Zn", 0.1962, 0.3943, 0.6436], ["O", 0.2452, 0.071, 0.705], ["O", 0.5525, 0.5158, 0.6193], ["Dy", 0.0698, 0.0621, 0.9122], ["Dy", 0.2759, 0.6908, 0.7627], ["O", 0.925, 0.1912, 0.7119], ["Dy", 0.286, 0.2581, 0.9216], ["Dy", 0.036, 0.7182, 0.5133], ["O", 0.0312, 0.4716, 0.8975], ["Dy", 0.5857, 0.6631, 0.7519], ["O", 0.3308, 0.1389, 0.5384], ["O", 0.2529, 0.8518, 0.7355], ["O", 0.1663, 0.1347, 0.9665], ["Zn", 0.8179, 0.813, 0.749], ["Dy", 0.7495, 0.2484, 0.6769], ["O", 0.3021, 0.3811, 0.8698], ["O", 0.6257, 0.0277, 0.8008], ["O", 0.6785, 0.2236, 0.4929], ["O", 0.433, 0.7549, 0.9124], ["O", 0.0859, 0.7841, 0.5754], ["O", 0.7725, 0.2189, 0.6138], ["Dy", 0.9992, 0.3059, 0.7621], ["Zn", 0.529, 0.3077, 0.7608], ["O", 0.1634, 0.9018, 0.9164], ["O", 0.168, 0.6332, 0.9754], ["Dy", 0.5036, 0.1112, 0.8407], ["O", 0.3394, 0.3376, 0.4752], ["O", 0.361, 0.3551, 0.9725], ["Dy", 0.6381, 0.8545, 0.826], ["O", 0.3938, 0.1281, 0.9038], ["Zn", 0.8764, 0.9766, 0.6616], ["Dy", 0.4398, 0.6307, 0.6622], ["Dy", 0.7339, 0.5662, 0.6379], ["O", 0.2128, 0.6921, 0.8845], ["O", 0.8914, 0.2255, 0.8128], ["O", 0.3269, 0.3793, 0.7876], ["Dy", 0.3076, 0.9868, 0.5002], ["Dy", 0.4618, 0.2448, 0.5133], ["Dy", 0.1649, 0.5293, 0.8545], ["O", 0.8626, 0.7365, 0.5508], ["O", 0.9258, 0.8382, 0.4714], ["O", 0.4807, 0.919, 0.8572], ["Dy", 0.4935, 0.9676, 0.9203], ["O", 0.6238, 0.8713, 0.9558], ["O", 0.6157, 0.4819, 0.7707], ["O", 0.0822, 0.4922, 0.6251], ["Dy", 0.0967, 0.1718, 0.6792], ["Zn", 0.8007, 0.8557, 0.9221], ["Dy", 0.721, 0.316, 0.5518], ["Dy", 0.2944, 0.4332, 0.7268], ["Dy", 0.7402, 0.3383, 0.8128], ["Dy", 0.7315, 0.8688, 0.5596], ["O", 0.1307, 0.3318, 0.5343], ["Dy", 0.7191, 0.0547, 0.7489], ["O", 0.3901, 0.8683, 0.4547], ["O", 0.4109, 0.8794, 0.5375], ["O", 0.2861, 0.2514, 0.6349], ["O", 0.1365, 0.2076, 0.8801], ["O", 0.7586, 0.536, 0.9342], ["O", 0.478, 0.0236, 0.6487], ["Dy", 0.9692, 0.3153, 0.873], ["O", 0.7395, 0.7174, 0.7907], ["O", 0.5605, 0.5223, 0.8783], ["Zn", 0.9812, 0.0415, 0.7361], ["O", 0.1429, 0.7294, 0.6601], ["O", 0.5649, 0.2405, 0.6547], ["O", 0.6721, 0.8954, 0.495], ["O", 0.3321, 0.475, 0.6584], ["O", 0.8859, 0.9336, 0.6065], ["Dy", 0.4556, 0.3578, 0.618], ["O", 0.6145, 0.4596, 0.5181], ["O", 0.1532, 0.1092, 0.465], ["O", 0.9469, 0.2111, 0.9321], ["O", 0.3717, 0.4219, 0.5606], ["O", 0.6193, 0.1437, 0.9717], ["Dy", 0.9067, 0.1194, 0.5839], ["O", 0.0262, 0.9834, 0.6849], ["O", 0.9327, 0.5508, 0.5045], ["Zn", 0.9359, 0.7687, 0.6037], ["O", 0.7256, 0.7705, 0.8815], ["O", 0.818, 0.4938, 0.8465], ["Dy", 0.3938, 0.1599, 0.6799], ["Dy", 0.2566, 0.4788, 0.5098], ["O", 0.6106, 0.8963, 0.608], ["Dy", 0.9022, 0.6006, 0.8961], ["O", 0.9385, 0.7497, 0.9349], ["O", 0.6296, 0.0642, 0.8886], ["O", 0.3187, 0.5996, 0.8208], ["O", 0.7294, 0.0409, 0.6764], ["Zn", 0.1158, 0.9407, 0.5757], ["Dy", 0.8839, 0.6023, 0.7949], ["Dy", 0.0901, 0.8203, 0.861], ["O", 0.8728, 0.9727, 0.7709], ["O", 0.7666, 0.4342, 0.6793], ["O", 0.5869, 0.6371, 0.9792], ["O", 0.0818, 0.3756, 0.8183], ["Dy", 0.5993, 0.6695, 0.9161], ["O", 0.9268, 0.6984, 0.7379], ["O", 0.1475, 0.6076, 0.4681], ["Dy", 0.5166, 0.783, 0.4959], ["Dy", 0.2189, 0.8943, 0.6756], ["Dy", 0.3691, 0.768, 0.849], ["O", 0.0858, 0.1179, 0.7769], ["O", 0.1638, 0.8567, 0.4881], ["O", 0.4238, 0.2952, 0.7201]]}, "definitions": "The barrier for holes is the channel's valence edge less the insulator's, and that for electrons is the insulator's conduction edge less the channel's. By our own rule, the glass's valence edge passes over one filled level for every 20 anions, which in oxides usually puts it 0.2 to 0.7 eV under the highest, and with nitrogen can put it further. Its conduction edge passes over up to as many empty levels that are spread over fewer than ten atoms.", "run_times": ["r²SCAN and HSE06 on the channel's crystal in our DFT code (8 atoms): 28 s on 16 vCPUs (AMD EPYC).", "melt, quench and vibrations of the glass with PET-MAD, 6 runs (108 atoms): 1,653 to 3,353 s each on 4 vCPUs (AMD EPYC).", "r²SCAN relaxation of the glass in our DFT code, 6 runs (108 atoms): 165 to 461 s each on 16 vCPUs (AMD EPYC, Intel Xeon).", "levels of the glass in our DFT code, once with HSE06 and twice with dielectric-dependent PBE0, 6 runs (108 atoms): 249 to 679 s each on 16 vCPUs (AMD EPYC, Intel Xeon).", "melt and quench of the insulator on the channel with PET-MAD, 10 runs (244 atoms): 631 to 1,243 s each on 16 vCPUs (AMD EPYC, Intel Xeon).", "r²SCAN relaxation of the stack in our DFT code, 10 runs (244 atoms): 230 to 444 s each on 16 vCPUs (AMD EPYC, Intel Xeon)."]}